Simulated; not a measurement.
{"formula": "Fe3GeN", "space_group": "P-4m2", "property": "electric field gradients and quadrupole couplings", "method": {"name": "r²SCAN", "program": "dft", "known_error": "In our tests on 74 crystals, none a known magnet or with a U, 83 quadrupole couplings lay typically 10% from the measured ones, but small ones can be far off, and in four salts with nearly degenerate d orbitals Fe's Mössbauer splittings were mostly 1.6 to 3 times too large."}, "notes": ["The gradients are for atoms at rest. Vzz is the tensor's principal value of largest size. A coupling is the size of eQVzz/h, for the isotope's tabulated quadrupole moment Q (Stone, IAEA, INDC(NDS)-0833, 2021). A site's number counts its element's sites in the structure's order.", "The gradients are those of the magnetic state, whose order, uneven filling of the orbitals or slight distortion can give a site a gradient or an asymmetry that the structure's symmetry forbids. Where it makes a site's atoms differ, the largest is given. An NQR line leaves out the hyperfine field of that order, which would split it.", "The remaining notes are on the crystal's structure and ground state.", "r²SCAN can give a metal moments that are too large, or that the real one lacks, and can choose the wrong order."], "caution": "Some of these results are doubtful; see the notes after them.", "structure": {"cell": {"a": 3.812, "c": 3.954}, "sites": [["Fe", "1a", 0, 0, 0], ["Fe", "2g", 0, 0.5, 0.4106], ["Ge", "1b", 0.5, 0.5, 0], ["N", "1d", 0, 0, 0.5]], "relaxed_in": "r²SCAN", "starting_structure": "a calculated one from the Alexandria database"}, "values": {"sites": {"Fe1": {"Vzz_1e21_V_per_m2": -2.42, "asymmetry": 0.0}, "Fe2": {"Vzz_1e21_V_per_m2": -5.64, "asymmetry": 0.59}, "Ge": {"Vzz_1e21_V_per_m2": 0.55, "asymmetry": 0.0, "isotope": "73Ge", "quadrupole_coupling_size_MHz": 2.62, "highest_NQR_line_MHz": 0.436}, "N": {"Vzz_1e21_V_per_m2": -0.09, "asymmetry": 0.0, "Vzz_axis": "along c (towards a neighbouring Fe)", "isotope": "14N", "quadrupole_coupling_size_MHz": 0.044, "highest_NQR_line_MHz": 0.033}}}, "ground_state": {"method": "r²SCAN", "program": "dft", "energy_above_hull_meV_per_atom": 115, "magnetic_order": "antiferromagnetic", "kind_of_order_is_decided_in_this_method": false}, "notes_on_the_results": {"notes": ["By Löwdin's projections, N's p orbital along the axis of Vzz holds 1.48 electrons, and the two across it 1.47 each on average. These counts move charge from anions to cations, so they compare only between sites with like neighbours, and to about 0.03 electron. In our tests an imbalance of under 0.2 electron followed the gradient poorly.", "At Fe1, Fe2 and Ge, a coarser mesh of k-points may change the gradient by up to a quarter, or by 0.04 × 10²¹ V/m² where it is small.", "The remaining notes are on the crystal's structure and ground state.", "The crystal's relaxation began in space group Pm-3m with 5 atoms in the primitive cell, and didn't keep that symmetry.", "The magnetic order is undecided, since the lowest states are too close to rank with confidence.", "Against the structure on which the magnetic orders were first compared, the lowest one's relaxation strains the crystal by up to 3.2% and shifts atoms by up to 0.34 Å."]}, "run_times": {"this_property": ["r²SCAN single point with electric field gradients, 2 runs (10 atoms, spin-polarised): 48 s (1,568 k-points) and 1.8 min (3,388 k-points) on 16 vCPUs (Intel Xeon).", "r²SCAN single point (10 atoms, 810 k-points, spin-polarised): 3.4 min on 4 vCPUs (Intel Xeon).", "Together these used 55 vCPU-minutes."]}}